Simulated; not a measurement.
{"formula": "MgZn3(CO3)4", "space_group": "R-3", "property": "band gap under pressure", "method": {"name": "r²SCAN, from cells of slightly less and more volume with the shape and atoms relaxed, at 0 K", "program": "dft", "known_error": "In our tests of r²SCAN on nine mostly stiff crystals without moments, the gap's dE/d ln V was on average 1.0 eV from the measured one and its dE/dP 7 meV per GPa, though a soft crystal's error per GPa can be many times that."}, "notes": ["The remaining notes are on the crystal's structure and ground state.", "The gap in r²SCAN is typically 20 to 30% too narrow, by our tests."], "caution": "Some of these results are doubtful; see the notes after them.", "values": {"gap_slope_with_pressure_meV_per_GPa": null, "gap_slope_with_log_volume_eV": null, "least_direct_gap_slope_with_log_volume_eV": null, "hydrostatic_bulk_modulus_GPa": 126}, "structure": {"cell": {"a": 4.647, "c": 29.899}, "sites": [["Mg", "3a", 0, 0, 0], ["Zn", "3b", 0, 0, 0.5], ["Zn", "6c", 0, 0, 0.2502], ["C", "6c", 0, 0, 0.125], ["C", "6c", 0, 0, 0.375], ["O", "18f", 0.0003, 0.2767, 0.875], ["O", "18f", 0.0041, 0.7256, 0.6251]], "relaxed_in": "r²SCAN", "starting_structure": "a guess, made by putting other elements into another crystal's structure, and relaxing or resizing it with learned potentials"}, "ground_state": {"method": "r²SCAN", "program": "dft", "energy_above_hull_meV_per_atom": 0, "band_gap_eV": 4.56, "magnetic_order": "none"}, "notes_on_the_results": {"notes": ["With 2% less and more volume (steps of 0.02 in ln V), and the shape and atoms relaxed, the pressure changes by +2.63 and −2.40 GPa, which is a bulk modulus of 126 GPa. Each 1% of volume changes a by 0.22% and c by 0.56%.", "The r²SCAN gap changes by +65 meV when squeezed and by −76 meV when stretched. Those make no single slope. The squeezed side alone gives a dE/d ln V of −3.24 eV and the stretched side −3.81, and neither counts as a result.", "The least direct gap is given no slope, since the cell folds the bands of a smaller one."]}, "run_times": {"this_property": ["r²SCAN relaxation in a fixed cell, 5 runs (20 atoms, 256 k-points): from 7 s (1 step) to 14 s (4 steps) on 16 vCPUs (AMD EPYC), summing to 52 s.", "r²SCAN single point with band energies, 3 runs (20 atoms, 50 k-points, bands at 32 k-points): 14 s each on 4 vCPUs (AMD EPYC), summing to 42 s.", "Together these used 17 vCPU-minutes."]}}